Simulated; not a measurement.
{"formula": "W3Se2S4", "space_group": "P3m1", "property": "second-order optical susceptibility", "method": {"name": "r²SCAN perturbation theory to third order, for the electrons at low frequency with the ions held, on the structure from r²SCAN+rVV10", "program": "The DFT code, with our own scripts for the figures over directions", "known_error": "In our tests on CdTe, ZnGeP₂, GaAs and ZnO, whose gaps in r²SCAN are under 1.5 eV, the largest entries were 1.2, 1.2, 1.35 and 3.2 times those measured with infrared light (ZnO's by Zu et al., arXiv:2304.14532), and a smaller entry was far rougher."}, "notes": ["The response has local fields but no excitons, and keeps r²SCAN's own gap, which is about 1.3 eV on its k-mesh, though a mesh can miss the band edges.", "d is half of χ⁽²⁾, in Voigt's notation with x along a and z along c. Symmetry, and Kleinman's at low frequency, gives the entries that aren't listed, and all change sign in the inverted crystal.", "A powder's d is Kurtz and Perry's root mean square over orientations, which ignores phase matching. The largest d is a size, without its sign.", "Miller's ratio is the powder's d over the cube of the mean linear susceptibility.", "The values leave out spin–orbit coupling.", "The remaining notes are on the crystal's structure and ground state.", "With spin–orbit coupling a gap in r²SCAN+rVV10 is usually too narrow, so it needn't be nearer the real one than the gap without."], "caution": "The crystal's structure or ground state is in some doubt; see the notes after the results.", "values": {"powder_d_pm_per_V": 3.52, "largest_d_with_pump_and_harmonic_polarised_alike_pm_per_V": 4.97, "light_polarised_for_that_d": "at θ = 68° from z and φ = 30° from x", "d_pm_per_V": {"d33": -4.13, "d22": -3.12, "d31": 2.8}, "refractive_indices_for_light_polarised": {"across c": 3.656, "along c": 2.251}, "miller_ratio_pm_per_V": 0.004}, "structure": {"cell": {"a": 3.21, "c": 19.662}, "sites": [["W", "1a", 0, 0, 0], ["W", "1a", 0, 0, 0.3569], ["W", "1b", "1/3", "2/3", 0.6729], ["Se", "1b", "1/3", "2/3", 0.0864], ["Se", "1b", "1/3", "2/3", 0.9136], ["S", "1a", 0, 0, 0.5941], ["S", "1a", 0, 0, 0.7517], ["S", "1b", "1/3", "2/3", 0.2781], ["S", "1b", "1/3", "2/3", 0.4357]], "relaxed_in": "r²SCAN+rVV10", "starting_structure": "a calculated one from the Alexandria database"}, "ground_state": {"method": "r²SCAN+rVV10", "program": "dft", "energy_above_hull_meV_per_atom": 20, "magnetic_order": "none"}, "notes_on_the_results": {"notes": ["The remaining notes are on the crystal's structure and ground state.", "In a separate calculation of its elastic constants at 0 K, a strain lowered the structure's energy, so it came out mechanically unstable. These values are for it undistorted.", "At its size, the gap in r²SCAN+rVV10 is typically 20 to 40% too narrow, by our tests, and can be under half the real one."]}, "run_times": {"this_property": ["r²SCAN DFPT Raman tensors and χ⁽²⁾ with their ground state (9 atoms, 98 k-points, 675-point k-mesh for the density and further k-points of its own for the field's response): 3.0 min on 16 vCPUs (Intel Xeon)."]}}